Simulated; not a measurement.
{"formula": "InO", "space_group": "I4/mmm", "property": "point defect", "of": {"defect": "F on O's site"}, "method": {"name": "HSE06 supercell at one k-point, with the atoms held where r²SCAN left them after a search in PBEsol, and corrected for its size", "program": "VASP 6.6.1, with our DFT code for the band gap and the permittivities, and pydefect 0.10.1 for the correction", "known_error": "Twenty donors' levels were 0.13 eV from measured ones on average, but the eight deeper than 0.1 eV were 0.3 off and the worst 1.2."}, "notes": ["Charges from +1 to −1 were calculated, in a supercell of 48 atoms whose images lie 9.6 Å apart. There, at one mean-value k-point, away from Γ, VASP relaxed eight defect structures with PBEsol, and then, with r²SCAN, the best at each charge that the defect held. A relaxation stops, often at its first step in the second functional, once it is predicted to gain under 4 meV more in the first or 8 meV in the second, and that gain is counted. One that runs out of steps may have up to 50 meV left. The size correction (after Kumagai and Oba) uses a static permittivity of 9.4 to 11.8 by axis.", "Only the nearest neighbours are listed, so longer bonds may be left out.", "A shallow level's depth isn't the hybrid's own, since the model takes its mass and permittivity from the study in r²SCAN.", "The remaining notes are on the crystal's structure and ground state.", "The gap of an oxide of Zn, Cd, In or tetravalent Sn in r²SCAN is often half the real one."], "caution": "Some of these results are doubtful; see the notes after them.", "structure": {"cell": {"a": 3.914, "c": 9.507}, "sites": [["In", "4e", 0, 0, 0.1458], ["O", "4d", 0, 0.5, 0.25]], "relaxed_in": "r²SCAN", "starting_structure": "a calculated one from the Alexandria database"}, "values": {"host_band_gap_eV": 1.64, "stable_charges": [1, 0], "transition_levels": [{"charges": "+1/0", "above_valence_band_eV": 1.61, "below_conduction_band_eV": 0.02, "kind": "shallow donor"}]}, "ground_state": {"method": "r²SCAN", "program": "our DFT code", "energy_above_hull_meV_per_atom": 0, "magnetic_order": "none"}, "notes_on_the_results": {"notes": ["VASP then ran HSE06 on two of the defect's structures and on the perfect cell, with the atoms held. Those are the states that were stable in r²SCAN or might become so, and the hybrid hasn't tested any other charge. The valence-band top is the perfect cell's highest level, moved by r²SCAN's step from its k-point to the true top, and the gap of 1.6 eV is HSE06's by our DFT code.", "As the Fermi level rises through the gap, the defect's charge goes from +1 to 0. (+1/0) is shallow: no deeper state of its electron was found, and a hydrogen-like model with a calculated band mass of 0.17 free-electron masses binds it by roughly 0.022 eV. No negative state was found to be stable in the gap.", "Counting from the valence-band top, the study from r²SCAN's energies, in the same gap, has (+1/0) shallow, about 0.022 eV from the conduction-band bottom by a hydrogen-like model.", "At a charge of +1, it has 4 In at 2.33 Å and 4 O at 2.69 Å, where O had 4 In at 2.19 Å and 4 O at 2.77 Å.", "In HSE06 some of the charge is in a band at a charge of 0, so that state is left out.", "At a charge of −1 the extra electrons spread widely from each of the search's usual starting structures that settled in PBEsol, whose conduction band lies too low. So three distorted starting structures were relaxed again at a k-point where that band lies 1.00 eV higher. The lowest structure that kept those electrons localised was relaxed in r²SCAN at the usual k-point, and kept them there too.", "These further numbers aren't settled. A state at a charge of 0 isn't counted, since some of the charge is in a band. If it is counted, then by HSE06's own states, at +1 and 0, (+1/0) lies 0.70 eV inside the conduction band. The energy of so spread an electron depends on the cell. At its one k-point, the perfect crystal's lowest empty level lies 1.08 eV above the conduction-band bottom, and the electron gains up to 0.15 eV by exchange with itself."]}, "run_times": {"this_property": ["Our DFT code, r²SCAN single point (4 atoms, 128 k-points): 2 s on 4 vCPUs (AMD EPYC 9R45).", "Our DFT code, HSE06 single point with band energies (4 atoms, 243 k-points, bands at 1 k-point): 8 s on 16 vCPUs (AMD EPYC 9R45).", "Our DFT code, r²SCAN single point with band energies (4 atoms, 243 k-points, bands at 4 k-points): 3 s on 4 vCPUs (Intel Xeon 6975P-C).", "Our DFT code, r²SCAN DFPT Γ-point phonons, permittivity and Born charges with their ground state (4 atoms, 288 k-points, further k-points of its own for the field's response): 31 s on 4 vCPUs (Intel Xeon 6975P-C).", "pydefect, finite-size charge corrections, 9 runs: 2 to 4 s each on 4 vCPUs (AMD EPYC), summing to 28 s.", "Its runs, timed or not, include those on the perfect crystal, and the semilocal search for the defect's structures."]}}